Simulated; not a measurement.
{"formula": "SrNiZn2", "space_group": "Cmcm", "property": "optical response and colour of a metal", "method": {"name": "r²SCAN", "program": "dft", "known_error": "In our tests on 21 metals, its reflectance near 633 nm missed the measured one by 4 percentage points in the median, but by 19 to 28 in copper, TiN and AuAl₂, and in an earlier test by 38 in VN."}, "notes": ["The spectrum is that of independent particles, without local fields or spin–orbit coupling. The free electrons' damping isn't calculated, but taken as 0.1 eV. The transitions between bands are smeared by 0.1 eV, and their lifetimes, which would smooth peaks and dips, are left out.", "A reflectance is a flat surface's at normal incidence, and the colour is that of its mirror reflection in daylight. They and ε are means over polarisations. The film is free-standing and has that mean ε, and the sunlight is AM1.5G. The sphere is far smaller than the wavelength, and a value for a range is a mean over photon energy.", "The lowest plasmon is taken as the first energy at which ε₁ rises through zero with an ε₂ under 2, or under 5 if that zero is sharp. The strongest peak of energy loss can lie far higher. Over 8 eV ε₁ often grazes zero, so the plasmon can be many eV wide, and another zero could have counted. Its energy hasn't been tested against measurement."], "structure": {"cell": {"a": 4.02, "b": 10.918, "c": 7.295}, "sites": [["Sr", "4c", 0, 0.0451, 0.25], ["Ni", "4c", 0, 0.7702, 0.25], ["Zn", "8f", 0, 0.314, 0.0659]], "relaxed_in": "r²SCAN", "starting_structure": "a calculated one from the Open Quantum Materials Database"}, "values": {"unscreened_plasma_energy_of_free_electrons_eV": 4.62, "least_unscreened_plasma_energy_over_polarisations_eV": 3.12, "polarisation_of_plasmon_and_onset": "along c", "lowest_plasmon_eV": 10.84, "interband_onset_eV": null, "reflectance_percent": {"450 nm": 52, "550 nm": 59, "633 nm": 60, "650 nm": 60}, "permittivity_at_633_nm": {"ε1": -7.3, "ε2": 12}, "interband_ε2": {"0.5 eV": 65, "0.75 eV": 33, "1 eV": 32, "1.25 eV": 20, "1.5 eV": 16, "2 eV": 12, "3 eV": 7.4, "5 eV": 3.5}, "plasmonic_quality_−ε1/ε2_at_633_nm": 0.61, "colour_CIELAB": {"L*": 81, "a*": -1, "b*": 6, "C*": 6}, "sunlight_absorbed_by_an_opaque_piece_percent": 36, "daylight_through_a_10_nm_film_percent": 37, "width_of_hyperbolic_range_eV": 0.0, "absorption_of_a_small_sphere_in_water_um2_per_um3": {"400 to 700 nm": 26, "700 to 1350 nm": 6.5}, "mean_interband_ε2_from_800_to_2500_nm": 30}, "ground_state": {"method": "r²SCAN", "program": "dft", "energy_above_hull_meV_per_atom": 18, "magnetic_order": "none"}, "notes_on_the_results": {"notes": ["The free electrons' plasma energy is 4.62 eV (5.0 along a, 3.1 along b and 5.4 along c). The plasmon is given for light polarised along c, where the crystal conducts best. With the transitions between bands, the lowest plasmon lies at 10.84 eV, where that polarisation's ε₁ rises through zero and ε₂, with the free electrons' part, is 0.78.", "Up to 8 eV, the mean ε₂ of the transitions between bands has a local peak of 3.1 at 7.5 eV. For light polarised along c, the ε₂ of the transitions between bands is already over 1 at 0.3 eV, the lowest energy that is looked at, so no onset is given. A clear window, in which it stays under 1 just above the plasmon, is looked for only where the plasmon lies under 5 eV.", "At 633 nm, by axis, ε is −13 + 16i along a, 1.7 + 10i along b and −10 + 9.9i along c. Depending on the polarisation, it reflects 70% along a, 40% along b and 69% along c, a contrast of 30 points.", "Between 0.5 and 5 eV, a small sphere of it in water absorbs with its most prominent peak at 3.27 eV, where its cross-section for each volume is 55 μm² per μm³ and ε is −3.5 + 5.2i for the polarisation that absorbs most. By 5 eV that cross-section has risen further, to 117. The sphere's plasmon needs ε₁ near −3.5 and a small ε₂.", "From 1.72 eV to 3.18 eV, ε₁ is negative for one polarisation and positive for another, and that is the widest of several such stretches. But to count as hyperbolic it has to be larger in size than ε₂ in both, and no such range is 0.05 eV wide. Within that stretch it comes nearest at 2.88 eV, where ε is −5.8 + 5.8i along a, 2.3 + 8.7i along b and −3.8 + 6.9i along c."]}, "run_times": {"this_property": ["r²SCAN single point with independent-particle optics (8 atoms, 384 k-points, 121 bands, k·p interpolation between the k-points): 1.8 min on 4 vCPUs (AMD EPYC)."]}}